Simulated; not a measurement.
{"formula": "La2NiAg2", "space_group": "C2/m", "property": "orbital make-up of the electronic states", "method": {"name": "r²SCAN, with Löwdin's projections of the states", "program": "our DFT code", "known_error": "In our tests on 61 crystals, our DFT code and VASP agreed within 0.05 eV on a centre and 1 point on a share nine times in ten, but another choice of orbitals often changes a share by 10 to 60% of itself, and typically moves a centre by 0.1 eV, or by 0.3 for an early metal's d and 0.7 for a metal's p."}, "notes": ["Our DFT code projects the states on free atoms' orbitals, made orthogonal by Löwdin's method, and our own script averages over energy, so counts and shares are approximate.", "A shell's centre is the mean energy of the middle 80% of its filled states, over all its element's atoms, and its marks are the means around their 10% and 90% points. Its count includes its share of the bonds, so a formally empty shell has one too.", "Energies are from the Fermi level, and states are counted down to −12 eV, or −17 for La 5d. A shell may have gaps between its marks, so its centre is a mean and needn't be a level. Weight in a distant band can pull a mark far out, and the centre too.", "Densities of states are of both spins, and are converged to about 5%, except beside narrow peaks and in dips. Those at the Fermi level are averaged over about 0.1 eV, so beside a steep edge they take in its tail.", "The rest of the states lies in shells that aren't named, such as most elements' outer s, or in no orbital, as between the atoms. Most metals' empty p shells aren't projected on, so their neighbours' counts and shares take in part of that weight.", "The d shell of La is wide enough to take in part of the neighbours' states, so its weight in the filled states and at the Fermi level can be too high.", "The f shell of La is empty in the free atom, so its count is mixed in from other states, and its weight in the filled states and at the Fermi level depends much on the projection."], "values": {"filled_shells": {"La 5d": {"electrons_per_atom": 2.3, "centre_eV": -1.91, "lower_mark_eV": -4.9, "upper_mark_eV": -0.3}, "La 4f": {"electrons_per_atom": 0.2, "centre_eV": -1.79, "lower_mark_eV": -5.1, "upper_mark_eV": -0.3}, "Ni 3d": {"electrons_per_atom": 8.9, "centre_eV": -1.71, "lower_mark_eV": -2.4, "upper_mark_eV": -1.2}, "Ag 4d": {"electrons_per_atom": 9.7, "centre_eV": -5.21, "lower_mark_eV": -5.7, "upper_mark_eV": -4.6}}, "states_at_the_fermi_level_per_eV_per_atom": 0.57, "mean_states_per_eV_per_atom_in_ranges_from_the_fermi_level": {"−1.5 to 0 eV": 0.7, "−0.3 to 0 eV": 0.56, "0 to 0.3 eV": 0.68, "0 to 1.5 eV": 1.0}, "shares_at_the_fermi_level_percent": {"La 5d": 59, "Ni 3d": 9, "La 4f": 5, "Ag 4d": 3, "the rest": 24}, "states_at_the_fermi_level_per_eV_per_atom_of_its_element": {"La 5d": 0.85, "La 4f": 0.076, "Ni 3d": 0.26, "Ag 4d": 0.038}}, "structure": {"cell": {"a": 11.395, "b": 3.991, "c": 12.02, "beta": 115.03}, "sites": [["La", "4i", 0.0612, 0, 0.3562], ["La", "4i", 0.2002, 0, 0.1226], ["Ni", "4i", 0.2839, 0, 0.6978], ["Ag", "4i", 0.369, 0, 0.4164], ["Ag", "4i", 0.4786, 0, 0.1139]], "relaxed_in": "r²SCAN", "starting_structure": "a calculated one from the Alexandria database"}, "ground_state": {"method": "r²SCAN", "program": "our DFT code", "energy_above_hull_meV_per_atom": 37, "magnetic_order": "none"}, "notes_on_the_results": {"notes": ["Within 1.5 eV of the Fermi level the density of states, per eV and atom and averaged over about 0.1 eV, is highest (2.10) at the lower end of that range. Within 1.5 eV of the Fermi level it is lowest (0.48) at −0.90 eV."]}, "run_times": {"this_property": ["Our DFT code, r²SCAN single point with density of states (10 atoms, 10×10×10 k-mesh, 18×18×18 k-mesh for the density of states): 2.4 min on 16 vCPUs (AMD EPYC)."]}}